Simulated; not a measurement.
{"formula": "Ag2Zr(SeO3)2F2", "space_group": "Cmce", "property": "point defect", "of": {"defect": "F vacancy", "site": ["F", "8f", 0, 0.1453, 0.3869]}, "method": {"name": "HSE06 supercell at one k-point, with the atoms held where r²SCAN left them after a search in PBEsol, and corrected for its size", "program": "VASP 6.6.1, with our DFT code for the band gap and the permittivities, and pydefect 0.10.1 for the correction", "known_error": "Seven anion vacancies' levels were 0.5 eV from measured ones on average."}, "notes": ["Only the nearest neighbours are listed, so longer bonds may be left out.", "The remaining notes are on the crystal's structure and ground state.", "r²SCAN puts Cu's and Ag's filled d levels too high, so such a compound's gap is typically 0.8 to 1.5 eV too narrow, and can close."], "caution": "Some of these results are doubtful; see the notes after them.", "structure": {"cell": {"a": 7.404, "b": 31.432, "c": 6.29}, "sites": [["Ag", "8d", 0.2204, 0, 0], ["Ag", "8e", 0.25, 0.2328, 0.25], ["Zr", "8e", 0.25, 0.1193, 0.25], ["Se", "8f", 0, 0.0756, 0.6623], ["Se", "8f", 0, 0.182, 0.8721], ["O", "8f", 0, 0.0243, 0.7364], ["O", "8f", 0, 0.2353, 0.9161], ["O", "16g", 0.183, 0.0741, 0.491], ["O", "16g", 0.1823, 0.1685, 0.0259], ["F", "8f", 0, 0.0933, 0.1215], ["F", "8f", 0, 0.1453, 0.3869]], "relaxed_in": "r²SCAN", "starting_structure": "a measured one from the Crystallography Open Database"}, "values": {"host_band_gap_eV": 3.75, "stable_charges": [1, -1], "transition_levels": [{"charges": "+1/-1", "above_valence_band_eV": 2.65, "below_conduction_band_eV": 1.11}]}, "ground_state": {"method": "r²SCAN", "program": "our DFT code", "energy_above_hull_meV_per_atom": 0, "magnetic_order": "none"}, "notes_on_the_results": {"notes": ["Charges from +1 to −1 were calculated, in a supercell of 104 atoms whose images lie 9.7 Å apart. There, at one mean-value k-point, away from Γ, VASP relaxed eight defect structures with PBEsol, and then, with r²SCAN, the best at each charge that the defect held. A relaxation stops, often at its first step in the second functional, once it is predicted to gain under 4 meV more in the first or 8 meV in the second, and that gain is counted. One that runs out of steps may have up to 50 meV left. The size correction (after Kumagai and Oba) uses a static permittivity of 8.8 to 10.7 by axis. Of two sites it is on the one that is lowest at a charge of +1, by 0.15 eV in PBEsol. Its other charges were started only there, and on another site its levels may differ.", "VASP then ran HSE06 on four of the defect's structures and on the perfect cell, with the atoms held. Those are the states that were stable in r²SCAN or might become so, and the hybrid hasn't tested any other charge. The valence-band top is the perfect cell's highest level, moved by r²SCAN's step from its k-point to the true top, and the gap of 3.8 eV is HSE06's by our DFT code.", "As the Fermi level rises through the gap, the defect's charge goes from +1 to −1. (+1/−1) lies 2.65 eV above the valence-band top and 1.11 eV below the conduction-band bottom. It takes more than one electron at once (negative U), and there the charge 0 lies 0.56 eV higher.", "Counting from the valence-band top, the study from r²SCAN's energies, in the same gap, has (+1/−1) at 2.48 eV.", "At a charge of +1, its 2 nearest Zr (at first 2.20 Å away) move about 0.15 Å outwards, its nearest F (at first 2.34 Å away) moves about 0.4 Å inwards, and its 2 nearest O (at first 2.52 Å away) move by up to 0.2 Å inwards. At a charge of −1, one O atom nearby moves 1.1 Å towards the site, and then has 1 Zr at 1.85 Å, while 2 other O atoms move 0.6 to 0.7 Å.", "HSE06 often makes so wide a gap too narrow, by a few tenths of an eV or, in the widest, by over 2 eV, so levels may lie further from one edge or both than is given, and one just inside the true gap may be missed."]}, "run_times": {"this_property": ["Our DFT code, r²SCAN single point (52 atoms, 12 k-points): 22 s on 4 vCPUs (AMD EPYC).", "Our DFT code, HSE06 single point (52 atoms, 12 k-points): 2.9 min on 32 vCPUs (AMD EPYC).", "Our DFT code, r²SCAN single point with band energies (52 atoms, 32 k-points, bands at 4 k-points): 14 s on 16 vCPUs (AMD EPYC).", "Our DFT code, r²SCAN DFPT Γ-point phonons, permittivity and Born charges with their ground state (52 atoms, 32 k-points, further k-points of its own for the field's response): 7.3 min on 16 vCPUs (AMD EPYC).", "pydefect, finite-size charge corrections, 16 runs: 2 to 7 s each on 4 vCPUs, summing to 50 s.", "Its runs, timed or not, include those on the perfect crystal, and the semilocal search for the defect's structures."]}}